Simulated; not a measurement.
{"formula": "BaSi4O9", "space_group": "P-6c2", "property": "Raman spectrum", "method": {"name": "harmonic modes at Γ, from force constants, Born charges and Raman tensors by perturbation theory in r²SCAN, with Placzek's formula for a powder's areas at 532 nm and 300 K, off resonance", "program": "The DFT code, with our own scripts for the modes, their symmetries and their areas", "known_error": "In our tests on 40 insulators, half of 110 measured Raman lines were met within 1.4%, and nine in ten within 7%; the line of largest area was the one that is measured strongest in 8 of 10 crystals (whose spectra we took from memory), and no efficiency was set against a measured one."}, "notes": ["Strongest means of largest area. Widths aren't calculated, and a narrow line may stand taller.", "Polar modes are given at their transverse frequencies, with only the Raman area that is scattered near those. Their longitudinal and oblique waves scatter at other frequencies, and are left out of the lines, the total and the shares.", "Stability away from Γ wasn't calculated.", "The remaining notes are on the crystal's structure and ground state.", "The gap in r²SCAN is typically 20 to 30% too narrow, by our tests."], "values": {"lines_allowed_by_symmetry": 34, "strongest_line_cm-1": 583, "strongest_line_percent_of_area": 21, "strongest_line_efficiency_1e-9_per_cm_per_sr": 15, "total_efficiency_1e-9_per_cm_per_sr": 68, "lines": [{"frequency_cm-1": 121, "symmetry": "E′", "area_percent_of_strongest": 20, "kinetic_energy_and_motion": "Ba 65%, O 21%"}, {"frequency_cm-1": 306, "symmetry": "E″", "area_percent_of_strongest": 22, "kinetic_energy_and_motion": "O 60%, Si 40%"}, {"frequency_cm-1": 457, "symmetry": "E″", "area_percent_of_strongest": 17, "kinetic_energy_and_motion": "O 62%, Si 38%"}, {"frequency_cm-1": 571, "symmetry": "A1′", "area_percent_of_strongest": 71, "kinetic_energy_and_motion": "O 97%"}, {"frequency_cm-1": 583, "symmetry": "A1′", "area_percent_of_strongest": 100, "kinetic_energy_and_motion": "O 90%"}, {"frequency_cm-1": 647, "symmetry": "A1′", "area_percent_of_strongest": 53, "kinetic_energy_and_motion": "Si 67%, O 33%"}, {"frequency_cm-1": 1043, "symmetry": "E″", "area_percent_of_strongest": 17, "kinetic_energy_and_motion": "O 67%, Si 33%; stretches Si–O"}, {"frequency_cm-1": 1097, "symmetry": "A1′", "area_percent_of_strongest": 63, "kinetic_energy_and_motion": "O 78%, Si 22%; stretches Si–O"}], "other_lines_cm-1": [84, 110, 172, 208, 238, 256, 278, 296, 303, 392, 401, 416, 462, 477, 490], "optical_modes_by_where_symmetry_allows_them": {"Raman": "7A1′ + 12E″", "infrared": "6A2″", "Raman and infrared": "15E′", "neither Raman nor infrared": "5A1″ + 9A2′"}, "mean_electronic_permittivity": 2.75}, "structure": {"cell": {"a": 6.511, "c": 9.376}, "sites": [["Ba", "2a", 0, 0, 0], ["Si", "2c", "1/3", "2/3", 0], ["Si", "6k", 0.4544, 0.0328, 0.25], ["O", "6k", 0.4024, 0.2567, 0.25], ["O", "12l", 0.1103, 0.4395, 0.107]], "relaxed_in": "r²SCAN", "starting_structure": "a calculated one from the Materials Project"}, "ground_state": {"method": "r²SCAN", "program": "dft", "energy_above_hull_meV_per_atom": 9, "magnetic_order": "none"}, "notes_on_the_results": {"notes": ["Of the 34 lines, 8 are described in full, and 11 of the highest aren't listed at all. What is described has about 77% of the area, and takes in the 8 strongest."]}, "run_times": {"this_property": ["r²SCAN DFPT Γ-point phonons, permittivity and Born charges with their ground state (28 atoms, 48 k-points): 9.0 min on 16 vCPUs (Intel Xeon).", "r²SCAN DFPT Raman tensors and χ⁽²⁾ with their ground state (28 atoms, 18 k-points, 32-point k-mesh for the field's response in a reduced basis): 5.1 min on 16 vCPUs (AMD EPYC).", "Together these used 3.8 vCPU-hours."]}}